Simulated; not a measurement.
{"title": "H₂O₂ breaking the Si–Si back bond of (*Si)(*SiH)₂SiF, on Si(110), with one H on each top Si atom", "sort": "cleavage of a back bond", "process": "chemical etching, by neutral molecules or atoms in a vacuum, with no ions, light or solvent", "equation": "(*Si)(*SiH)₂SiF + H₂O₂(g) → (*SiH)₂SiF(OH) + *Si(OH)", "notation": "A star marks an atom that is bound to the rest of the solid, a dot a dangling bond, and (g) one molecule or atom in the gas.", "surface": "Si(110), with one H on each top Si atom. On the reacting Si atom, F took the place of H.", "molecules": ["H₂O₂, hydrogen peroxide"], "series": [{"series": "A molecule breaks one of a surface atom's bonds (the proton's relay: none; the surface: Si(110), with one H on each top Si atom; the site: 1; the bond: to *Si (a back bond); the atom's end groups: F; the atom's bonds to the solid: 3)", "what_changes": "the etchant", "here": "H₂O₂"}, {"series": "A molecule breaks one of a surface atom's bonds (the etchant: H₂O₂; the proton's relay: none; the surface: Si(110), with one H on each top Si atom; the site: 1; the atom's end groups: F; the atom's bonds to the solid: 3; the kind of bond: one to the solid)", "what_changes": "the bond", "here": "to *Si (a back bond)"}, {"series": "A molecule breaks one of a surface atom's bonds (the etchant: H₂O₂; the proton's relay: none; the surface: Si(110), with one H on each top Si atom; the site: 1; the bond: to *Si (a back bond); the atom's bonds to the solid: 3)", "what_changes": "the atom's end groups", "here": "F"}, {"series": "A molecule breaks one of a surface atom's bonds (the etchant: H₂O₂; the proton's relay: none; the atom's end groups: F; the atom's bonds to the solid: 3; the kind of bond: one to the solid)", "what_changes": "the surface and its site, and where an atom has unlike bonds the one that breaks", "here": "Si(110), with one H on each top Si atom; site 1; (*Si)(*SiH)₂SiF; bond to *Si (a back bond)"}, {"series": "A molecule breaks one of a surface atom's bonds (the etchant: H₂O₂; the proton's relay: none; the surface: Si(110), with one H on each top Si atom; the site: 1; the atom's end groups at first: F; the kind of bond: one to the solid; the earlier steps' gas: HF)", "what_changes": "the number of earlier steps on that atom, and where an atom has unlike bonds the one that breaks", "here": "0, (*Si)(*SiH)₂SiF, bond to *Si (a back bond)"}], "method": {"slab": "The slab was cut from the bulk crystal, with 5 atomic layers and an H-capped back. The lowest layer and its H are held. For this record DFT relaxed all but the 24 held atoms of the slab's 84 (Si₆₀H₂₃F), in a periodic cell of 11.53 by 10.87 Å at 90° (1.25 nm²) that is 25 Å high. The cell's sides and the held atoms' places were set beforehand, with our DFT code, another plane-wave PAW code.", "dft": "Plane-wave PAW DFT in VASP 6.6.1, with a cutoff of 500 eV, a 2×2 mesh of k-points shifted from Γ by 0.5 and 0.5 of a step, Gaussian smearing of 0.01 eV and a dipole correction. Each gas is one molecule in a box, at the same cutoff. The PAW datasets are VASP's F_GW_new, H_GW, O_GW_new and Si, whose projectors are applied in real space on slabs. Structures were converged on r²SCAN+rVV10's own forces, to 0.03 eV/Å unless a doubt says otherwise, by our optimiser, in which a learned potential only chooses the next point. Each energy is then a single point from a fresh start, with its total moment held at a whole number. Where a closed shell on a slab had orbitals that polarise easily, or a narrow gap, a start with opposed moments was tried too, and a triplet if that won, if the gap was narrow or, in r²SCAN+rVV10, if one atom had filled and empty levels close together. A molecule with a small gap was tried at other total moments. Other methods began from r²SCAN+rVV10's moments, and on a slab kept an open shell's total. The lowest state is given, and that search can miss a lower one. The values in HSE06-D3(BJ), rev-vdW-DF2 and RPBE are such single points on r²SCAN+rVV10's structures, and not those methods' own minima or saddles. RPBE has no dispersion term, so can put a state that dispersion binds, as it does a large adsorbed molecule, far too high. Short launches in RPBE start each run, seed its spins, and print the charges of r²SCAN+rVV10's orbitals, which they then hold still. Their energies and forces, of which VASP can warn, aren't used. HSE06's exact exchange is on VASP's coarser grid (PRECFOCK = Fast), which by an estimate puts about 1% of such cases off by 0.02 to 0.05 eV, or over 10% of a small value.", "search": "Paths were searched with the potential PET-MAD (PET-MAD-S 1.6, learned from r²SCAN without spin), with D3(BJ) added. From 1 choice of reacting atoms it relaxed 80 poses with the bonds half made, tried to climb from 2 of them to saddles, and drove the bonds from 26 other starts, and found 0 paths. A path, or another reaction altogether, may exist. Beside those counts, a second search from 20 new starts, with another learned potential, offered DFT no further path. Paths that begin after some other reaction were refused. That was so for 2 of the first search's tries, so another reaction may come first. Products with no other broken bond were also sought from every side of the bond. A further try sought open lines along which to lead the etchant to the bond, but none looked promising in PET-MAD, so DFT followed none.", "zero_point_terms": "They are harmonic, from the vibrations of 14 atoms at and around the reacting bonds, with all the others held. DFT's are from central differences of 0.03 Å, which soften the turning of an X–H, so that a free H₂'s or HF's reads up to about 200i cm⁻¹. "}, "known_errors": ["Where 17 saddles from the same search were set against experiments, mostly for small molecules on silicon and metals, r²SCAN+rVV10's energy from the gas was off by 0.38 eV on average (70% of their mean size), and too low in 16. Against seven measured activation energies of eliminations from silanes, halodisilanes and germanes in the gas, r²SCAN+rVV10 with zero-point terms was off by 0.18 eV on average (8%), and missed our mark on the changes between like reactions (0.28 eV off, or about 100% of their mean size). On those molecules ωB97M-V (7%) and CCSD(T) (5%) met our marks. The highest step of one atom's removal didn't predict the measured activation energies of eight whole etches of Si and SiO₂, and missed our mark. Three of those, all by halogens or their atoms, had a stage for which no path to a stable product was found, and the other five were off by 0.8 eV on average (about 80%). These checks, and any counts of repeated searches, are from calculations in our DFT code, another code. The quickest 26 of 28 steps that were searched afresh in both codes had the same sort of outcome, though in one a search found only a part of the path. Their r²SCAN+rVV10 barriers and other energies differed by a mean 0.018 eV (under 2%), and by at most 0.05 eV but for two reaction energies (0.13 and 0.28 eV), whose searches probably found different products. The other 2 weren't compared.", "In a random 44 steps with a whole barrier, a harder search from another seed moved that by a mean 0.04 eV (3%), and lowered no highest saddle by over 0.05 eV, but in two it found only a barrier 0.3 or 0.5 eV (5 or 48%) higher. Of eight with a partial or stray path, it lowered one by 1.05 eV (75% of those barriers' mean). Of 11 with no barrier, it gave a saddle in one. ", "Energies are electronic ones, extrapolated to no smearing, with no zero-point, thermal or entropy terms and no spin–orbit coupling. They hold for this slab and coverage, and the slab's size wasn't varied for this case."], "doubts": ["In this step both of the molecule's halves form new bonds. A step in which one atom is taken and the rest escapes as a radical wasn't searched, and may be easier."], "reacting_bonds": {"mechanism_searched": "The reacting Si atom gains OH, and the Si atom from which it parts gains OH.", "where_the_product's_search_began": "directly", "bonds_to_form": ["Si49–O85", "Si46–O86"], "bonds_to_break": ["O85–O86", "Si49–Si46"]}, "outcome": "No path for this step was found, so the barrier is unknown. The search ended thus: “The search with the potential found no path.” The product is the lowest that a separate search with the potential found, relaxed by DFT.", "values": [{"quantity": "barrier", "definition": "No path was found.", "eV": null}, {"quantity": "reaction energy", "definition": "The energy of the surface after the step less that of the reactants apart. It's negative where the step releases energy.", "eV": {"r²SCAN+rVV10": -4.86, "HSE06-D3(BJ)": -4.62, "rev-vdW-DF2": -4.53, "RPBE": -3.88}, "agreement": "The slab's 3 methods with dispersion agree on the sign, and span 0.33 eV, or 7% of r²SCAN+rVV10's value. RPBE, without dispersion, has the same sign as r²SCAN+rVV10.", "zero_point_term_to_add_eV": {"r²SCAN+rVV10": 0.05}}], "states": {"about": "All of these are r²SCAN+rVV10's, unless a key names another method. An atom's number is its place in the cell, and a bonded neighbour is any atom within about 1.3 times the sum of the covalent radii, which at a saddle can be a mere contact. Energies count from the surface before the step, with any arriving gas far away. Stiff vibrations are the harmonic ones above 1300 cm⁻¹, of the atoms around the reacting bonds alone. A slab's gap and edges are those of the whole thin slab at its k-points, surface states and underside included, so they aren't the material's own. Those points omit Γ, so they can overstate even the slab's gap, and serve only to compare states. Where a molecule has no bound empty level, its LUMO is a state of its box. The dipole is the whole cell's, and is positive where its positive end is on top. Bader's charges are left out where their basins were doubtful, and on a slab with covalent bonds between like atoms, where their signs can mislead. Hirshfeld's are on another scale, and are usually several times smaller. ", "in_order": [{"state": "the surface before the step", "is": "a minimum", "lengths_Å": {"Si49–Si46": 2.35}, "stiff_vibrations_per_cm": [2146, 2149], "bonded_neighbours_Å": {"Si46": "Si49 2.35, Si28 2.35, Si37 2.35, Si39 2.35", "Si49": "F84 1.62, Si58 2.34, Si56 2.35, Si46 2.35"}, "hirshfeld_charges_e": {"Si46": -0.01, "Si49": 0.18}, "gap_eV": {"r²SCAN+rVV10": 2.08, "HSE06-D3(BJ)": 2.51}, "band_edges_from_the_vacuum_eV": {"r²SCAN+rVV10": {"highest_filled": -5.45, "lowest_empty": -3.37}, "HSE06-D3(BJ)": {"highest_filled": -5.7, "lowest_empty": -3.18}}, "dipole_e_Å": -0.1}, {"state": "the arriving gas", "is": "a molecule of H₂O₂", "lengths_Å": {"O85–O86": 1.45}, "stiff_vibrations_per_cm": [1326, 1430, 3721, 3733], "bonded_neighbours_Å": {"O85": "H87 0.97, O86 1.45", "O86": "H88 0.97, O85 1.45"}, "hirshfeld_charges_e": {"O85": -0.16, "O86": -0.16}, "homo_lumo_gap_eV": {"r²SCAN+rVV10": 5.91, "HSE06-D3(BJ)": 7.35}}, {"state": "the surface after the step", "is": "a minimum", "energy_eV": -4.86, "lengths_Å": {"Si49–O85": 1.67, "Si46–O86": 1.68, "O85–O86": 2.51, "Si49–Si46": 4.16}, "stiff_vibrations_per_cm": [2139, 2140, 3601, 3838], "bonded_neighbours_Å": {"Si46": "O86 1.68, Si39 2.34, Si37 2.34, Si28 2.35", "Si49": "F84 1.62, O85 1.67, Si56 2.36, Si58 2.37", "O85": "H87 0.96, Si49 1.67", "O86": "H88 0.97, Si46 1.68"}, "hirshfeld_charges_e": {"Si46": 0.15, "Si49": 0.32, "O85": -0.28, "O86": -0.25}, "gap_eV": {"r²SCAN+rVV10": 2.1, "HSE06-D3(BJ)": 2.54}, "band_edges_from_the_vacuum_eV": {"r²SCAN+rVV10": {"highest_filled": -5.24, "lowest_empty": -3.14}, "HSE06-D3(BJ)": {"highest_filled": -5.5, "lowest_empty": -2.96}}, "dipole_e_Å": 0.05}]}, "structures": {"about": "Positions in Å of the reacting groups and the atoms that hold them, with the vacuum along +z. The minima and saddles are r²SCAN+rVV10's. The slab is periodic in its plane, so two bonded atoms may be printed a cell apart.", "the surface before the step": "Si28 5.77 4.08 11.04; Si37 3.84 1.36 12.96; Si39 7.69 1.36 12.96; Si46 5.77 2.71 12.95; Si49 5.77 4.09 14.85; Si56 3.84 5.43 14.87; Si58 7.69 5.43 14.87; F84 5.77 3.13 16.15", "the surface after the step": "Si28 5.76 4.09 11.05; Si37 3.82 1.31 12.91; Si39 7.71 1.31 12.91; Si46 5.76 2.61 12.88; Si49 5.76 5.22 16.11; Si56 3.70 5.70 15.04; Si58 7.82 5.71 15.04; F84 5.76 6.21 17.39; O85 5.75 3.72 16.82; O86 5.77 3.46 14.32; H87 5.83 3.72 17.78; H88 5.78 2.90 15.12"}, "run_times": ["search for the step's paths with the learned potential PET-MAD and D3(BJ), 2 runs (88 atoms): 2,205 to 3,302 s each on 16 vCPUs (AMD EPYC).", "starts for a second search with the learned potential PET-MAD and D3(BJ), 2 runs (88 atoms): 283 to 395 s each on 8 vCPUs (AMD EPYC).", "searches for saddles and their ends with a learned potential, and not DFT, 2 runs (88 atoms): 90 to 302 s each on one shared H100.", "search for the lowest product with the learned potential PET-MAD and D3(BJ) (88 atoms): 490 s on 16 vCPUs (AMD EPYC).", "single points of a molecule or a capped cluster in HSE06-D3(BJ), ωB97M-V, r²SCAN+rVV10, in a triple-zeta basis, in PySCF, 4 runs (4 to 24 atoms): 19 to 225 s each on 8 vCPUs (AMD EPYC, Intel Xeon).", "CCSD(T) of a molecule or a capped cluster in a triple-zeta basis, with MP2 in a quadruple-zeta one, in PySCF, 3 runs (20 to 24 atoms): 316 to 1,554 s each on 16 vCPUs (AMD EPYC, Intel Xeon).", "CCSD(T) of a molecule or a capped cluster in a triple-zeta basis, with MP2 in a quadruple-zeta one, in PySCF (4 atoms): 10 s on 8 vCPUs (AMD EPYC).", "search for open lines to the bond with the learned potential PET-MAD and D3(BJ) (88 atoms): 602 s on 16 vCPUs (AMD EPYC).", "search for an intact product with the learned potential PET-MAD and D3(BJ) (88 atoms): 314 s on 16 vCPUs (Intel Xeon)."]}